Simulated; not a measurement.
{"formula": "Sr10(PO4)6S", "space_group": "P-3", "property": "surface energy and band edges", "of": {"face": "(1 0 -1 1)", "terminations": ["O (out of 3 O), with SrS (out of Sr2S) at 0.52 Å, 2 O (out of 3 O) at 1.01 Å and SrP at 1.32 Å beneath it as cut", "O (out of 3 O), with Sr (out of Sr2S) at 0.53 Å, 2 O (out of 3 O) at 1.01 Å and SrP at 1.32 Å beneath it as cut"]}, "method": {"name": "r²SCAN on a slab", "program": "dft"}, "notes": ["The cut isn't flat, but goes round some atoms.", "The cut breaks 14.6 Sr–O (2.49 to 2.77 Å) and 2.7 Sr–S (3.03 Å) bonds per nm², besides 3.6 Sr–O (3.22 Å) contacts, for the two new faces together.", "The slab's two sides differ, so its energy and stress are their means, and any pair of numbers is in the order of the terminations.", "The slab is bare and stoichiometric. A learned potential (PET-OMat) chose its cut.", "The remaining notes are on the crystal's structure and ground state.", "The gap in r²SCAN is typically 20 to 30% too narrow, by our tests."], "caution": "Some of these results are doubtful; see the notes after them.", "values": {"mean_surface_energy_J_per_m2": null, "ionisation_energy_eV": null, "electron_affinity_eV": null}, "structure": {"cell": {"a": 9.825, "c": 7.216}, "sites": [["Sr", "2d", "1/3", "2/3", 0.0192], ["Sr", "2d", "1/3", "2/3", 0.5212], ["Sr", "6g", 0.0133, 0.2584, 0.7583], ["P", "6g", 0.0299, 0.3993, 0.2527], ["O", "6g", 0.0661, 0.312, 0.4056], ["O", "6g", 0.0999, 0.3813, 0.0694], ["O", "6g", 0.1135, 0.5778, 0.2936], ["O", "6g", 0.1495, 0.6697, 0.7613], ["S", "1a", 0, 0, 0]], "relaxed_in": "r²SCAN", "starting_structure": "a measured one from the Crystallography Open Database", "slab": {"atoms": 123, "thickness_A": 16.5, "surface_cell": {"a": 9.83, "b": 12.19, "gamma": 66.2}}}, "ground_state": {"method": "r²SCAN", "program": "dft", "energy_above_hull_meV_per_atom": 0, "magnetic_order": "none"}, "notes_on_the_results": {"notes": ["As cut, the slab has an electric field inside, from a polar cut or from charge that passes between its sides, and it wasn't relaxed. Another termination of this face needn't have one. Such a field tilts a slab's levels, and makes its energy depend on its thickness. So its figures are unreliable, and none is given as a value."], "on_the_method": {"known_error": "None applies, since it gives no value."}}, "run_times": {"this_property": ["The learned potential PET-OMat, first guess at the structure, which DFT may not use (41 atoms): 11 s on 4 vCPUs (AMD EPYC).", "The learned potential PET-OMat, screening and relaxations of candidate slabs, 6 runs: from 8 s (at most 128 atoms) to 21 min (at most 128 atoms, 9 faces) on 16 vCPUs, summing to 55 min.", "r²SCAN relaxation in a fixed cell, 6 runs (cell with vacuum): from 24 s (82 atoms, 4 k-points, 5 steps) to 3.5 min (246 atoms, 2 k-points, 8 steps) on 16 vCPUs (AMD EPYC), summing to 8.8 min.", "r²SCAN single point, 15 runs: from 11 s (41 atoms, 36 k-points) to 11 min (123 atoms, 30 k-points, cell with vacuum) on 16 vCPUs (AMD EPYC), summing to 26 min.", "r²SCAN single point with band energies, 3 runs (cell with vacuum): from 72 s (123 atoms, 9 k-points, bands at 6 k-points) to 6.8 min (246 atoms, 6 k-points, bands at 10 k-points) on 16 vCPUs (AMD EPYC), summing to 10 min.", "r²SCAN single point with band energies, 2 runs (41 atoms, bands at 1 k-point): 16 s (9 k-points) and 19 s (12 k-points) on 4 vCPUs (AMD EPYC).", "HSE06 single point with band energies (41 atoms, 9 k-points, bands at 1 k-point): 29 s on 16 vCPUs (AMD EPYC).", "HSE06 single point, 2 runs (82 atoms, cell with vacuum): 81 s (2 k-points) and 94 s (4 k-points) on 16 vCPUs (AMD EPYC).", "Together these used 28 vCPU-hours.", "These runs were for 4 cuts of its faces together."]}}